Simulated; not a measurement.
{"formula": "MnPd2Zn", "space_group": "P4/mmm", "property": "relaxed structure and formation energy", "method": {"name": "r²SCAN", "program": "dft", "known_error": "On magnetic metals in our tests, it missed measured formation enthalpies by 0.08 eV per atom and volumes by 2% on average. Its competing phases and elements may have used any of our builds. Put on one zero, their energies agreed within 0.13 meV per atom in nine of ten, but about one magnetic run in fifty ended in another state."}, "notes": ["A learned potential took the relaxation's first steps, and DFT finished it. No distortion of lower symmetry was looked for, except any that an order of spins or orbitals brings, so the crystal may be unstable against one.", "The hull is built from a list of measured and predicted phases of these elements, in the same method. Most of those were relaxed by a learned potential and then loosely by DFT, which in a few left the potential's cell as it was.", "In our tests the cohesive energies of 22 transition metals missed by 0.4 eV per atom on average, and a compound carries its elements' errors in proportion.", "The states at the Fermi level are averaged over about 0.1 eV.", "The formation energy is relative to antiferromagnetic δ-Mn (lower in r²SCAN than its usual form), fcc Pd (ferromagnetic in r²SCAN, unlike the real metal; the moments lower that metal by about 10 meV per Pd atom) and hcp Zn.", "r²SCAN can give a metal moments that are too large, or that the real one lacks, and can choose the wrong order."], "values": {"formation_energy_eV_per_atom": -0.54, "energy_above_hull_meV_per_atom": 30, "cohesive_energy_eV_per_atom": 3.77, "band_gap_eV": 0.0, "states_at_fermi_level_per_eV_per_atom": 0.24, "unenhanced_sommerfeld_coefficient_mJ_per_K2_per_mol_of_atoms": 0.57, "density_g_per_cm3": 9.55, "volume_Å3_per_atom": 14.48, "magnetic_order": "ferromagnetic", "kind_of_order_is_decided_in_this_method": true, "net_moment_μB_per_formula_unit": 4.75, "dimensions_of_bonding": 3, "is_polar": false, "nearest_neighbours_Å": {"Mn–Pd": 2.68, "Pd–Zn": 2.68}, "neighbours": {"Mn": "8 Pd at 2.68 Å and 4 Zn at 2.89 Å [cuboctahedron]", "Pd": "4 Mn at 2.68 Å, 4 Zn at 2.68 Å and 4 Pd at 2.89 Å [cuboctahedron]", "Zn": "8 Pd at 2.68 Å and 4 Mn at 2.89 Å [cuboctahedron]"}, "shortest_distances_of_other_pairs_Å": {"Mn–Mn": 3.47, "Zn–Zn": 3.47}, "lowest_mixture_of_other_formulas": [{"formula": "MnPd", "space_group": "P4/mmm", "share_of_atoms": 0.5, "formation_energy_eV_per_atom": -0.544, "structure_is_from": "the Materials Project"}, {"formula": "PdZn", "space_group": "P4/mmm", "share_of_atoms": 0.5, "formation_energy_eV_per_atom": -0.596, "structure_is_from": "the Materials Project"}], "energy_above_that_mixture_meV_per_atom": 30}, "structure": {"cell": {"a": 4.083, "c": 3.475}, "sites": [["Mn", "1a", 0, 0, 0], ["Pd", "2e", 0, 0.5, 0.5], ["Zn", "1c", 0.5, 0.5, 0]], "relaxed_in": "r²SCAN", "before_relaxation": {"source": "a calculated one from the Alexandria database", "space_group": "P4/mmm", "cell": {"a": 4.1, "c": 3.522}, "sites": [["Mn", "1a", 0, 0, 0], ["Pd", "2e", 0, 0.5, 0.5], ["Zn", "1c", 0.5, 0.5, 0]]}}, "notes_on_the_results": {"notes": ["Another structure of this formula, one from the Materials Project in space group I4/mmm, lies 25 meV per atom below the crystal. That structure has a formation energy of −0.566 eV per atom and 14.3 Å³ per atom, and is listed with 4 atoms in its primitive cell. On its own mesh of k-points, that structure's gap is zero in r²SCAN."]}, "run_times": {"relaxation_and_ground_state": ["The learned potential PET-OMat, first guess at the structure, which DFT may not use (4 atoms): 8 s on 4 vCPUs (Intel Xeon).", "r²SCAN single point, 12 runs (spin-polarised): from 9 s (4 atoms, 144 k-points) to 44 s (16 atoms, 200 k-points, light settings) on 4 vCPUs (Intel Xeon), summing to 4.5 min.", "r²SCAN single point, 3 runs (spin-polarised): from 21 s (8 atoms, 1,792 k-points) to 36 s (16 atoms, 256 k-points, light settings) on 16 vCPUs (Intel Xeon), summing to 84 s.", "r²SCAN relaxation (4 atoms, 686 k-points, spin-polarised, 6 steps): 21 s on 4 vCPUs (Intel Xeon).", "r²SCAN relaxation, 3 runs (spin-polarised): from 9 s (4 atoms, 3,718 k-points, 5 steps) to 22 s (4 atoms, 3,584 k-points, 5 steps) on 16 vCPUs, summing to 47 s.", "r²SCAN single point with band energies (4 atoms, 3,584 k-points, bands at 328 k-points, spin-polarised): 22 s on 16 vCPUs (Intel Xeon).", "Together these used 61 vCPU-minutes."]}}